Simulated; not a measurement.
{"formula": "Cu6SnWS8", "space_group": "F-43m", "property": "point defect", "of": {"defect": "F on S's site", "site": ["S", "16e", 0.3803, 0.3803, 0.3803]}, "method": {"name": "HSE06 supercell at one k-point, with the atoms held where r²SCAN left them after a search in PBEsol, and corrected for its size", "program": "VASP 6.6.1, with our DFT code for the band gap and the permittivities, and pydefect 0.10.1 for the correction", "known_error": "Twenty donors' levels were 0.13 eV from measured ones on average, but the eight deeper than 0.1 eV were 0.3 off and the worst 1.2."}, "notes": ["Only the nearest neighbours are listed, so longer bonds may be left out.", "The remaining notes are on the crystal's structure and ground state.", "r²SCAN puts Cu's and Ag's filled d levels too high, so such a compound's gap is typically 0.6 to 1.1 eV too narrow, and can close."], "caution": "Some of these results are doubtful; see the notes after them.", "structure": {"cell": {"a": 10.808}, "sites": [["Cu", "24f", 0.2515, 0, 0], ["Sn", "4c", 0.25, 0.25, 0.25], ["W", "4a", 0, 0, 0], ["S", "16e", 0.3803, 0.3803, 0.3803], ["S", "16e", 0.8795, 0.8795, 0.8795]], "relaxed_in": "r²SCAN", "starting_structure": "a calculated one from the Materials Cloud three-dimensional crystals database, as copied in the data set Massive Atomic Diversity"}, "values": {"host_band_gap_eV": 1.6, "stable_charges": [1, -1], "transition_levels": [{"charges": "+1/-1", "above_valence_band_eV": 1.21, "below_conduction_band_eV": 0.39}]}, "ground_state": {"method": "r²SCAN", "program": "our DFT code", "energy_above_hull_meV_per_atom": 0, "magnetic_order": "none"}, "notes_on_the_results": {"notes": ["Charges from +1 to −1 were calculated, in a supercell of 64 atoms whose images lie 10.8 Å apart. There, at one mean-value k-point, away from Γ, VASP relaxed ten defect structures with PBEsol, and then, with r²SCAN, the best at each charge that the defect held. A relaxation stops, often at its first step in the second functional, once it is predicted to gain under 4 meV more in the first or 8 meV in the second, and that gain is counted. One that runs out of steps may have up to 50 meV left. The size correction (after Kumagai and Oba) uses a static permittivity of 8.4. Of two sites it is on the one that is lowest at a charge of +1, by 0.73 eV in PBEsol. Its other charges were started only there, and on another site its levels may differ.", "VASP then ran HSE06 on three of the defect's structures and on the perfect cell, with the atoms held. Those are the states that were stable in r²SCAN or might become so, and the hybrid hasn't tested any other charge. The valence-band top is the perfect cell's highest level, moved by r²SCAN's step from its k-point to the true top, and the gap of 1.6 eV is HSE06's by our DFT code. These values leave out spin–orbit coupling, which narrows the ground state's gap by 0.03 eV.", "As the Fermi level rises through the gap, the defect's charge goes from +1 to −1. (+1/−1) lies 1.21 eV above the valence-band top and 0.39 eV below the conduction-band bottom. It takes more than one electron at once (negative U), and there the charge 0 lies 0.26 eV higher.", "Counting from the valence-band top, the study from r²SCAN's energies, in the same gap, has (+1/−1) at 1.13 eV.", "At a charge of +1, it has 1 Sn at 1.99 Å, where S had 3 Cu at 2.30 Å and 1 Sn at 2.44 Å (of which 3 Cu are now 2.89 to 3.00 Å away), and lies 0.6 Å off the site. At a charge of −1, it has 3 Cu at 2.12 to 2.20 Å, where S had 3 Cu at 2.30 Å and 1 Sn at 2.44 Å (of which 1 Sn is now 2.82 Å away), and lies 0.8 Å off the site.", "The remaining notes are on the crystal's structure and ground state.", "Learned potentials relaxed some other structures of this formula and put them higher, and DFT didn't calculate them, so one may still be lower."]}, "run_times": {"this_property": ["Our DFT code, r²SCAN single point (16 atoms, 3×3×3 k-mesh): 11 s on 4 vCPUs (AMD EPYC).", "Our DFT code, HSE06 single point (16 atoms, 4×4×4 k-mesh): 38 s on 16 vCPUs (AMD EPYC).", "Our DFT code, r²SCAN single point with band energies (16 atoms, 4×4×4 k-mesh, bands at 4 k-points): 13 s on 4 vCPUs (AMD EPYC).", "Our DFT code, r²SCAN DFPT Γ-point phonons, permittivity and Born charges with their ground state (16 atoms, 5×5×5 k-mesh, further k-points of its own for the field's response): 98 s on 16 vCPUs (AMD EPYC).", "pydefect, finite-size charge corrections, 11 runs: 2 to 3 s each on 4 vCPUs (AMD EPYC), summing to 27 s.", "Its runs, timed or not, include those on the perfect crystal, and the semilocal search for the defect's structures."]}}